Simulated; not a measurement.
{"formula": "CsLuAgTe3", "space_group": "Cmcm", "property": "electric field gradients and quadrupole couplings", "method": {"name": "r²SCAN+rVV10", "program": "dft", "known_error": "In our tests on 74 crystals, 83 quadrupole couplings of various elements lay typically 10% from the measured ones, and within 25% four times in five, though small ones can be far off."}, "notes": ["The gradients are for atoms at rest. Vzz is the tensor's principal value of largest size. A coupling is the size of eQVzz/h, for the isotope's tabulated quadrupole moment Q (Stone, IAEA, INDC(NDS)-0833, 2021). A site's number counts its element's sites in the structure's order.", "Spin–orbit coupling is left out, which can move the gradients at and beside Lu and Te. In our tests it moved some heavy elements' by next to nothing, and Bi's in Bi₂Se₃ by over half."], "caution": "Some of these results are doubtful; see the notes after them.", "values": {"sites": {"Cs": {"Vzz_1e21_V_per_m2": 6.08, "asymmetry": 0.47, "Vzz_axis": "along a", "isotope": "133Cs", "quadrupole_coupling_size_MHz": 0.504, "highest_NQR_line_MHz": 0.106}, "Ag": {"Vzz_1e21_V_per_m2": -3.58, "asymmetry": 0.71}, "Lu": {"Vzz_1e21_V_per_m2": 9.13, "asymmetry": 0.93, "isotope": "175Lu", "quadrupole_coupling_size_MHz": 770, "highest_NQR_line_MHz": 150}, "Te1": {"Vzz_1e21_V_per_m2": 22.3, "asymmetry": 0.67}, "Te2": {"Vzz_1e21_V_per_m2": -15.4, "asymmetry": 0.73}}}, "structure": {"cell": {"a": 4.187, "b": 17.36, "c": 11.302}, "sites": [["Cs", "4c", 0, 0.2484, 0.25], ["Ag", "4c", 0, 0.5394, 0.25], ["Lu", "4a", 0, 0, 0], ["Te", "4c", 0, 0.9334, 0.25], ["Te", "8f", 0, 0.3781, 0.5422]], "relaxed_in": "r²SCAN+rVV10", "starting_structure": "a calculated one from the Open Quantum Materials Database"}, "ground_state": {"method": "r²SCAN+rVV10", "program": "dft", "energy_above_hull_meV_per_atom": 38, "magnetic_order": "none"}, "notes_on_the_results": {"notes": ["At Ag, Lu, Te1 and Te2, a coarser mesh of k-points may change the gradient by up to a quarter, or by 0.04 × 10²¹ V/m² where it is small.", "Where the asymmetry is near 1, Vzz's sign and axis say little."]}, "run_times": {"this_property": ["r²SCAN+rVV10 single point with electric field gradients, 2 runs (12 atoms): 29 s (240 k-points) and 46 s (450 k-points) on 16 vCPUs (Intel Xeon)."]}}